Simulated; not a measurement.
{"series": "Ions by the loss of X from Si(nBu)X3, in the gas", "what_changes": "the ligand X", "about": "These values are gathered from the members' own records, and the series may have further members that aren't given here. A pair of members is compared in the methods that have both. The methods disagree on it if two put it in opposite orders, each by more than any stated margin, and it's otherwise too close to tell if one is within that margin. Signs are counted likewise. A percentage is null where the mean size is within the margin. Agreement between methods doesn't show that they're right.", "quantities": [{"quantity": "the threshold at 0 K of dissociative attachment, with the electron on what is lost, in eV", "methods_and_checks": ["A threshold is the least energy that an electron has to bring for the parts at rest, with no barrier or resonance calculated, and a negative one means that the step gives out energy. Single points in PySCF, in a triple-zeta basis with diffuse functions (quadruple zeta for CCSD(T)), on ωB97X-D3(BJ) structures, with a shared spin–orbit shift and, unless the value is vertical, zero-point energy. A member may never have been made. Each ion has the lowest form that any start reached. Other isomers weren't searched for, and may lie lower. Thresholds of attachment aren't checked against measurements."], "members": [{"member": "e⁻ + SiH3(nBu) → SiH2(nBu) + H⁻ (X = H)", "ωB97M-V": 3.21, "PBE0-D3(BJ)": 3.15, "r²SCAN-D4": 3.07, "B2GP-PLYP-D3(BJ)": 3.35, "CCSD(T)": 3.23}, {"member": "e⁻ + SiMe3(nBu) → SiMe2(nBu) + CH3⁻ (X = Me)", "ωB97M-V": 3.99, "PBE0-D3(BJ)": 3.87, "r²SCAN-D4": 3.76, "B2GP-PLYP-D3(BJ)": 3.91, "CCSD(T)": 3.9}, {"member": "e⁻ + Si(nBu)F3 → Si(nBu)F2 + F⁻ (X = F)", "ωB97M-V": 3.74, "PBE0-D3(BJ)": 3.56, "r²SCAN-D4": 3.6, "B2GP-PLYP-D3(BJ)": 3.64, "CCSD(T)": 3.78}, {"member": "e⁻ + Si(nBu)Cl3 → Si(nBu)Cl2 + Cl⁻ (X = Cl)", "ωB97M-V": 1.3, "PBE0-D3(BJ)": 1.17, "r²SCAN-D4": 1.11, "B2GP-PLYP-D3(BJ)": 1.23, "CCSD(T)": 1.29}], "agreement": {"margin": 0.05, "all methods": {"on_each_member's_sign": {"agree": 4, "disagree": 0}, "on_each_pair's_order": {"agree": 6, "disagree": 0}}, "PBE0-D3(BJ) against ωB97M-V": {"on_each_member's_sign": {"agree": 4, "disagree": 0}, "on_each_pair's_order": {"agree": 6, "disagree": 0}, "mean_difference": -0.123, "mean_absolute_difference_as_percent_of_the_mean_size": 4.0, "mean_absolute_difference_in_changes_between_members_as_percent_of_their_mean_size": 4.3}, "r²SCAN-D4 against ωB97M-V": {"on_each_member's_sign": {"agree": 4, "disagree": 0}, "on_each_pair's_order": {"agree": 6, "disagree": 0}, "mean_difference": -0.175, "mean_absolute_difference_as_percent_of_the_mean_size": 5.7, "mean_absolute_difference_in_changes_between_members_as_percent_of_their_mean_size": 3.7}, "B2GP-PLYP-D3(BJ) against ωB97M-V": {"on_each_member's_sign": {"agree": 4, "disagree": 0}, "on_each_pair's_order": {"agree": 6, "disagree": 0}, "mean_difference": -0.0275, "mean_absolute_difference_as_percent_of_the_mean_size": 3.2, "mean_absolute_difference_in_changes_between_members_as_percent_of_their_mean_size": 8.5}, "CCSD(T) against ωB97M-V": {"on_each_member's_sign": {"agree": 4, "disagree": 0}, "on_each_pair's_order": {"agree": 6, "disagree": 0}, "mean_difference": -0.01, "mean_absolute_difference_as_percent_of_the_mean_size": 1.3, "mean_absolute_difference_in_changes_between_members_as_percent_of_their_mean_size": 4.9}}}, {"quantity": "the threshold at 0 K of dissociative ionisation, in eV", "methods_and_checks": ["A threshold is the least energy that an electron has to bring for the parts at rest, with no barrier or resonance calculated, and a negative one means that the step gives out energy. Single points in PySCF, in a triple-zeta basis with diffuse functions (quadruple zeta for CCSD(T)), on ωB97X-D3(BJ) structures, with a shared spin–orbit shift and, unless the value is vertical, zero-point energy. A member may never have been made. Each ion has the lowest form that any start reached. Other isomers weren't searched for, and may lie lower. The check that follows covers only the members that are marked as within it. On 16 measured thresholds of dissociative ionisation (of halomethanes, three hydrides and three carbonyls), ωB97M-V is off by a mean of 0.25 eV (2.1%), which passes the limit of 3% that was set beforehand, as do its trends."], "members": [{"member": "e⁻ + SiH3(nBu) → SiH2(nBu)⁺ + H + 2 e⁻ (X = H)", "ωB97M-V": 10.49, "PBE0-D3(BJ)": 10.38, "r²SCAN-D4": 10.48, "B2GP-PLYP-D3(BJ)": 10.49, "CCSD(T)": 10.62}, {"member": "e⁻ + SiMe3(nBu) → SiMe2(nBu)⁺ + CH3 + 2 e⁻ (X = Me)", "ωB97M-V": 9.64, "PBE0-D3(BJ)": 9.54, "r²SCAN-D4": 9.44, "B2GP-PLYP-D3(BJ)": 9.6, "CCSD(T)": 9.77}, {"member": "e⁻ + Si(nBu)F3 → Si(nBu)F2⁺ + F + 2 e⁻ (X = F)", "ωB97M-V": 13.91, "PBE0-D3(BJ)": 13.75, "r²SCAN-D4": 13.89, "B2GP-PLYP-D3(BJ)": 13.97, "CCSD(T)": 14.09}, {"member": "e⁻ + Si(nBu)Cl3 → Si(nBu)Cl2⁺ + Cl + 2 e⁻ (X = Cl)", "ωB97M-V": 11.52, "PBE0-D3(BJ)": 11.45, "r²SCAN-D4": 11.48, "B2GP-PLYP-D3(BJ)": 11.49, "CCSD(T)": 11.6}], "agreement": {"margin": 0.05, "all methods": {"on_each_member's_sign": {"agree": 4, "disagree": 0}, "on_each_pair's_order": {"agree": 6, "disagree": 0}}, "PBE0-D3(BJ) against ωB97M-V": {"on_each_member's_sign": {"agree": 4, "disagree": 0}, "on_each_pair's_order": {"agree": 6, "disagree": 0}, "mean_difference": -0.11, "mean_absolute_difference_as_percent_of_the_mean_size": 1.0, "mean_absolute_difference_in_changes_between_members_as_percent_of_their_mean_size": 2.0}, "r²SCAN-D4 against ωB97M-V": {"on_each_member's_sign": {"agree": 4, "disagree": 0}, "on_each_pair's_order": {"agree": 6, "disagree": 0}, "mean_difference": -0.0675, "mean_absolute_difference_as_percent_of_the_mean_size": 0.6, "mean_absolute_difference_in_changes_between_members_as_percent_of_their_mean_size": 4.3}, "B2GP-PLYP-D3(BJ) against ωB97M-V": {"on_each_member's_sign": {"agree": 4, "disagree": 0}, "on_each_pair's_order": {"agree": 6, "disagree": 0}, "mean_difference": -0.0025, "mean_absolute_difference_as_percent_of_the_mean_size": 0.3, "mean_absolute_difference_in_changes_between_members_as_percent_of_their_mean_size": 2.4}, "CCSD(T) against ωB97M-V": {"on_each_member's_sign": {"agree": 4, "disagree": 0}, "on_each_pair's_order": {"agree": 6, "disagree": 0}, "mean_difference": 0.13, "mean_absolute_difference_as_percent_of_the_mean_size": 1.1, "mean_absolute_difference_in_changes_between_members_as_percent_of_their_mean_size": 2.2}}}, {"quantity": "the threshold at 0 K of dissociative attachment, with the electron on what remains, in eV", "methods_and_checks": ["A threshold is the least energy that an electron has to bring for the parts at rest, with no barrier or resonance calculated, and a negative one means that the step gives out energy. Single points in PySCF, in a triple-zeta basis with diffuse functions (quadruple zeta for CCSD(T)), on ωB97X-D3(BJ) structures, with a shared spin–orbit shift and, unless the value is vertical, zero-point energy. A member may never have been made. Each ion has the lowest form that any start reached. Other isomers weren't searched for, and may lie lower. Thresholds of attachment aren't checked against measurements."], "members": [{"member": "e⁻ + SiH3(nBu) → SiH2(nBu)⁻ + H (X = H)", "ωB97M-V": 2.65, "PBE0-D3(BJ)": 2.59, "r²SCAN-D4": 2.63, "B2GP-PLYP-D3(BJ)": 2.73, "CCSD(T)": 2.67}, {"member": "e⁻ + SiMe3(nBu) → SiMe2(nBu)⁻ + CH3 (X = Me)", "ωB97M-V": 3.03, "PBE0-D3(BJ)": 3.0, "r²SCAN-D4": 2.86, "B2GP-PLYP-D3(BJ)": 3.01, "CCSD(T)": 2.95}, {"member": "e⁻ + Si(nBu)F3 → Si(nBu)F2⁻ + F (X = F)", "ωB97M-V": 5.33, "PBE0-D3(BJ)": 5.3, "r²SCAN-D4": 5.47, "B2GP-PLYP-D3(BJ)": 5.46, "CCSD(T)": 5.46}, {"member": "e⁻ + Si(nBu)Cl3 → Si(nBu)Cl2⁻ + Cl (X = Cl)", "ωB97M-V": 2.56, "PBE0-D3(BJ)": 2.61, "r²SCAN-D4": 2.67, "B2GP-PLYP-D3(BJ)": 2.59, "CCSD(T)": 2.55}], "agreement": {"margin": 0.05, "all methods": {"on_each_member's_sign": {"agree": 4, "disagree": 0}, "on_each_pair's_order": {"agree": 5, "disagree": 0, "too_close_to_tell": 1}}, "PBE0-D3(BJ) against ωB97M-V": {"on_each_member's_sign": {"agree": 4, "disagree": 0}, "on_each_pair's_order": {"agree": 5, "disagree": 0, "too_close_to_tell": 1}, "mean_difference": -0.0175, "mean_absolute_difference_as_percent_of_the_mean_size": 1.3, "mean_absolute_difference_in_changes_between_members_as_percent_of_their_mean_size": 3.8}, "r²SCAN-D4 against ωB97M-V": {"on_each_member's_sign": {"agree": 4, "disagree": 0}, "on_each_pair's_order": {"agree": 5, "disagree": 0, "too_close_to_tell": 1}, "mean_difference": 0.015, "mean_absolute_difference_as_percent_of_the_mean_size": 3.2, "mean_absolute_difference_in_changes_between_members_as_percent_of_their_mean_size": 12.2}, "B2GP-PLYP-D3(BJ) against ωB97M-V": {"on_each_member's_sign": {"agree": 4, "disagree": 0}, "on_each_pair's_order": {"agree": 6, "disagree": 0}, "mean_difference": 0.055, "mean_absolute_difference_as_percent_of_the_mean_size": 1.9, "mean_absolute_difference_in_changes_between_members_as_percent_of_their_mean_size": 5.8}, "CCSD(T) against ωB97M-V": {"on_each_member's_sign": {"agree": 4, "disagree": 0}, "on_each_pair's_order": {"agree": 6, "disagree": 0}, "mean_difference": 0.015, "mean_absolute_difference_as_percent_of_the_mean_size": 1.8, "mean_absolute_difference_in_changes_between_members_as_percent_of_their_mean_size": 7.6}}}]}